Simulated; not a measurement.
{"formula": "Co2GeO3", "space_group": "P-1", "property": "band gap and magnetic moments under pressure", "method": {"name": "r²SCAN+U (U = 2.3 eV on Co), from cells of slightly less and more volume with the shape and atoms relaxed, at 0 K", "program": "dft", "known_error": "In our tests of r²SCAN on nine mostly stiff crystals without moments, the gap's dE/d ln V was on average 1.0 eV from the measured one and its dE/dP 7 meV per GPa, though a soft crystal's error per GPa can be many times that, and those tests say nothing of a magnet's slopes."}, "notes": ["The remaining notes are on the crystal's structure and ground state.", "In our tests on oxides, the gap in r²SCAN with a U missed measured ones by 0.5 eV on average, and was about as often too wide as too narrow.", "r²SCAN+U can choose the wrong magnetic order, or give one to a crystal that really has none."], "caution": "Some of these results are doubtful; see the notes after them.", "values": {"gap_slope_with_pressure_meV_per_GPa": -7.9, "gap_slope_with_log_volume_eV": 0.51, "least_direct_gap_slope_with_log_volume_eV": -0.17, "log_moment_slope_with_log_volume": 0.05, "hydrostatic_bulk_modulus_GPa": 64.9}, "structure": {"cell": {"a": 5.024, "b": 5.338, "c": 6.082, "alpha": 90.89, "beta": 92.87, "gamma": 113.14}, "sites": [["Co", "2i", 0.0222, 0.3579, 0.2044], ["Co", "2i", 0.2265, 0.9274, 0.3757], ["Ge", "2i", 0.3891, 0.3154, 0.7594], ["O", "2i", 0.0423, 0.2849, 0.8819], ["O", "2i", 0.1794, 0.2737, 0.4857], ["O", "2i", 0.3607, 0.9505, 0.718]], "relaxed_in": "r²SCAN+U (U = 2.3 eV on Co)", "starting_structure": "a calculated one from the Alexandria database"}, "ground_state": {"method": "r²SCAN+U", "program": "dft", "energy_above_hull_meV_per_atom": 261, "band_gap_eV": 1.9, "magnetic_order": "antiferromagnetic"}, "notes_on_the_results": {"notes": ["With 2% less and more volume (steps of 0.02 in ln V), and the shape and atoms relaxed, in the same magnetic order, the pressure changes by +1.37 and −1.22 GPa, which is a bulk modulus of 64.9 GPa. Each 1% of volume changes a by 0.26%, b by 0.70% and c by 0.00%, and the angles too.", "The r²SCAN+U gap changes by −8 meV when squeezed and by +12 meV when stretched, so dE/d ln V is 0.51 eV and dE/dP is −7.9 meV per GPa.", "The least direct gap changes by +6 meV when squeezed and by 0 meV when stretched, so its dE/d ln V is −0.17 eV and its dE/dP is 2.6 meV per GPa. The two sides differ, so that slope is rough.", "The integral of the spin density's size, which is 0.95 μB per atom, changes by −0.11% when squeezed and by +0.09% when stretched, so d ln m/d ln V is 0.05.", "A slope of under 1 eV in the volume is within the method's error, so even its sign is unsure.", "The remaining notes are on the crystal's structure and ground state.", "The crystal's relaxation began in space group C2/c with 12 atoms in the primitive cell, and didn't keep that symmetry.", "The lowest calculated mixture of competing phases rests on the fitted energy of Co, with which that metal's compounds are usually off by 0.1 eV for each of its atoms, and seldom by over 0.3. Alloys and other metal-rich compounds of Co are left out in r²SCAN+U, and one of them might lower the mixture."]}, "run_times": {"this_property": ["r²SCAN+U relaxation in a fixed cell, 11 runs (24 atoms, 126 k-points, spin-polarised): from 72 s (2 steps) to 5.3 min (6 steps) on 16 vCPUs (AMD EPYC), summing to 30 min.", "r²SCAN+U single point with band energies, 3 runs (24 atoms, 126 k-points, spin-polarised): from 42 s (bands at 84 k-points) to 55 s (bands at 60 k-points) on 16 vCPUs (AMD EPYC), summing to 2.4 min.", "Together these used 8.7 vCPU-hours."]}}